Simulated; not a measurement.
{"formula": "Rb2Zn2Si8O19", "space_group": "C2", "property": "orbital make-up of the electronic states", "method": {"name": "r²SCAN, with Löwdin's projections of the states", "program": "our DFT code", "known_error": "In our tests on 61 crystals, our DFT code and VASP agreed within 0.05 eV on a centre and 1 point on a share nine times in ten, but another choice of orbitals often changes a share by 10 to 60% of itself, and typically moves a centre by 0.1 eV, or by 0.3 for an early metal's d and 0.7 for a metal's p."}, "notes": ["Our DFT code projects the states on free atoms' orbitals, made orthogonal by Löwdin's method, and our own script averages over energy, so counts and shares are approximate.", "A shell's centre is the mean energy of the middle 80% of its filled states, over all its element's atoms, and its marks are the means around their 10% and 90% points. Its count includes its share of the bonds, so a formally empty shell has one too.", "What a shell has below the lowest energy that is counted, as in the 2s bands of N, O and F, is left out, so its count can be short.", "In our tests against measurement (in arXiv:1505.05245 and arXiv:2007.11150), r²SCAN put the d states of Zn and Cd 1.6 to 3.2 eV too high.", "Energies are from the valence-band top, and states are counted down to −12 eV, or −17 for Rb 4p and Zn 3d. A shell may have gaps between its marks, so its centre is a mean and needn't be a level. Weight in a distant band can pull a mark far out, and the centre too.", "The shares of the highest filled and the lowest empty state are means over any states that are degenerate with them. Those within 0.3 eV can differ, since a flatter band nearby can outweigh that state.", "These states are calculated without spin–orbit coupling, which would split Rb 4p.", "The remaining notes are on the crystal's structure and ground state.", "The gap in r²SCAN is typically 20 to 30% too narrow, by our tests."], "caution": "Some of these results are doubtful; see the notes after them.", "values": {"filled_shells": {"Rb 4p": {"electrons_per_atom": 6.0, "centre_eV": -8.36, "lower_mark_eV": -8.4, "upper_mark_eV": -8.0}, "Zn 3d": {"electrons_per_atom": 9.9, "centre_eV": -3.6, "lower_mark_eV": -4.9, "upper_mark_eV": -1.2}, "Si 3p": {"electrons_per_atom": 0.9, "centre_eV": -5.02, "lower_mark_eV": -7.7, "upper_mark_eV": -2.0}, "O 2p": {"electrons_per_atom": 5.2, "centre_eV": -3.04, "lower_mark_eV": -7.0, "upper_mark_eV": -0.7}}, "shares_within_0.3_eV_of_the_valence_band_top_percent": {"O 2p": 83, "Zn 3d": 13, "Si 3p": 1, "the rest": 2}, "shares_within_0.3_eV_of_the_conduction_band_bottom_percent": {"O 2p": 5, "Si 3p": 2, "the rest": 93}, "shares_of_the_highest_filled_state_percent": {"O 2p": 83, "Zn 3d": 13, "Si 3p": 1, "the rest": 2}, "shares_of_the_lowest_empty_state_percent": {"O 2p": 3, "Si 3p": 1, "the rest": 96}}, "structure": {"cell": {"a": 13.892, "b": 5.143, "c": 12.504, "beta": 107.36}, "sites": [["Rb", "4c", 0.129, 0, 0.1509], ["Zn", "4c", 0.2008, 0.0213, 0.911], ["Si", "4c", 0.0003, 0.6659, 0.3329], ["Si", "4c", 0.0736, 0.5178, 0.9239], ["Si", "4c", 0.1275, 0.1746, 0.43], ["Si", "4c", 0.2008, 0.9201, 0.6572], ["O", "2a", 0, 0.6019, 0], ["O", "4c", 0.0142, 0.6359, 0.7996], ["O", "4c", 0.0432, 0.3994, 0.3967], ["O", "4c", 0.0803, 0.9001, 0.3753], ["O", "4c", 0.0856, 0.2101, 0.9231], ["O", "4c", 0.1036, 0.7323, 0.6424], ["O", "4c", 0.1691, 0.1512, 0.5643], ["O", "4c", 0.1811, 0.6697, 0.9686], ["O", "4c", 0.2166, 0.2371, 0.3761], ["O", "4c", 0.246, 0.0247, 0.7815]], "relaxed_in": "r²SCAN", "starting_structure": "a guess, made by putting other elements into another crystal's structure, and relaxing or resizing it with learned potentials"}, "ground_state": {"method": "r²SCAN", "program": "our DFT code", "energy_above_hull_meV_per_atom": 1, "magnetic_order": "none"}, "notes_on_the_results": {"notes": ["The highest energy at which Rb 4p holds most of the states is −8.20 eV, with no empty range between that and the next filled states.", "The rest of the states lies in shells that aren't named, such as most elements' outer s, or in no orbital, as between the atoms. At the conduction-band bottom it is so large that the named shells are a poor description. Most metals' empty p shells aren't projected on, so their neighbours' counts and shares take in part of that weight."]}, "run_times": {"this_property": ["Our DFT code, r²SCAN single point with density of states (31 atoms, 108 k-points, 720-point k-mesh for the density of states): 1.8 min on 16 vCPUs (AMD EPYC)."]}}